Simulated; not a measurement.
{"property": "core-level binding energies and their shifts (XPS)", "surface": "hydroxylated α-Al₂O₃(0001), with 15.3 bridging OH per nm²", "species": "Ti(OEt)4 (tetraethoxotitanium), adsorbed whole. Its Ti is bonded to 1 O of the surface. It accepts 5 hydrogen bonds.", "structure_from": "r²SCAN+rVV10 in our DFT code relaxed it, after a search with a learned potential. It's the lowest structure found in which the adsorbate stays whole, and its reactions, which may lead lower, weren't searched for. In that functional it lies at -1.61 eV from the clean slab and the free adsorbate.", "series": ["Core levels after adsorption of compounds of Ti on hydroxylated α-Al₂O₃(0001), with 15.3 bridging OH per nm², changing the ligands", "Core levels after adsorption of the compounds M(OEt)4 on hydroxylated α-Al₂O₃(0001), with 15.3 bridging OH per nm², changing the central atom M", "Core levels after adsorption of Ti(OEt)4 on the metals, nitrides and oxides that meet in selective deposition, changing the surface"], "slab": "The slab was cut from the bulk crystal, with 4 Al–O₃–Al layers, of which the lowest is held. Each outer Al was replaced by three H. Its back is bare and relaxed. Here its cell has 49 Al, 88 O, 41 H, Ti and 8 C in all, on 1.37 nm², which makes 0.73 of the added species per nm².", "definition": "A binding energy is the energy that takes one electron out of that atom's core shell, with the other electrons relaxed and the nuclei held, as in the main line of an X-ray photoelectron spectrum (XPS). It counts from the clean face's vacuum level, with the substrate's own lines held where they are on the clean face, as spectra are aligned in practice. A measured spectrum counts from the sample's Fermi level, and so lies several eV lower, so it's the distances between the lines here, the substrate's included, that compare with one. A shift is this line less the other, so that a positive one is a higher binding energy. Its initial-state part is the change in the depth of the shell's Kohn–Sham level without a hole, and its final-state part is the rest, which is negative where the hole is better screened. Satellites, multiplets and vibrations are left out.", "method": "Plane-wave PAW DFT in VASP 6.6.1, in r²SCAN, HSE06 and PBEsol, all on that one structure, with a cutoff of 450 eV, real-space projectors, Gaussian smearing of 0.05 eV, the Γ point, and the Coulomb kernel cut off across the vacuum. The PAW files are Al_GW, O, H, Ti_sv and C. Each energy is the difference of two self-consistent total energies, with and without the hole (ΔSCF). The hole is spherical and has no spin, and the rest of the core is frozen. The runs have no spin. The electron leaves the slab. Our own classical correction turns the thin slab, with a hole in every cell, into a thick solid with one hole. It treats the hole as a charge in a layered dielectric (after Komsa and Pasquarello, Phys. Rev. Lett. 110, 095505, 2013), whose permittivity is the slab's own answer to a field in r²SCAN. With a hole the bands' fillings are held, with few or no empty bands, so VASP's warnings of too few bands and of their order are expected. The energy is minimised until a step gains under 3 meV, or for at most 16 steps (twice, if those still gain over 30), in PBEsol from the ground state's orbitals, and then in each other functional from the last one's. That aims at the state which grows out of the ground state, though where the hole pulls an empty level down, electrons can drift into it. Charges are Bader's, from critic2, and count the hole's own. They're only a rough guide to a shift, since a hole makes its atom's basin swell, and the border between two atoms of one element moves easily. So a species' gain of Bader electrons overstates what the hole draws from the slab, most of all where its atom is bonded to the surface. A bond here is a distance within about 0.4 Å of the sum of two covalent radii.", "scale": "The calculation gives only differences, so each functional is made to match one measured line of each element, which no shift depends on: Ti 2p3/2 at 453.8 eV from the Fermi level in titanium (as given by the X-Ray Data Booklet), with HSE06 made to match r²SCAN on TiCl4 gas instead; O 1s at 539.9 eV in H2O gas (as given by Ozaki et al., 2016); C 1s at 290.84 eV in CH4 gas (as given by Wang and Chong, 2025); Al 2p3/2 at 72.7 eV from the Fermi level in aluminium (as given by Preobrajenski et al., 2021), with HSE06 made to match r²SCAN on AlCl3 gas instead. ", "known_errors": "Our lab check was on OH, water and small molecules on oxides, half of them on TiO₂. r²SCAN missed 14 measured shifts between two lines of one element in one sample by 0.30 eV on average, or 11% of their mean size (HSE06 by 0.31 eV and PBEsol by 0.29 eV), and by 1.1 at most, and had the right sign in 14 of the 14 of 0.2 eV or more. It missed 4 distances between lines of unlike elements by 0.34 eV on average, or 0.16% (HSE06 by 0.26 eV and PBEsol by 0.53 eV), and by 0.5 at most. That met our own marks. It had no case like this one, with such a species on this sort of substrate, so these values' errors may be larger. A transition metal's own line in a compound is less sure: r²SCAN missed 6 measured shifts of Ti, Cr, Fe and Co between gases by 0.45 eV on average, or 18% (HSE06 by 0.30 eV). The scale of Ti and Al is set in a metallic crystal, and carries over to other materials less well. On such scales r²SCAN's binding energies of gases were off from measurements by -0.1 to +0.1 eV for Sn, -1.2 to -0.3 eV for Ti, -1.1 to -0.3 eV for Cr, +0.3 to +0.4 eV for Fe and +0.2 to +0.9 eV for Co (at most 0.3%), and no other element was tested. A distance between such a line and another element's has that error too, and shifts between like compounds should be surer. On the molecules by which we chose the PAW files, r²SCAN's shifts differed on average from those of all-electron PySCF, whose whole core relaxes, by 0.09 eV for Ti (3%; 3 molecules; 0.10 eV in the final-state part alone), 0.03 eV for O (2%; 8 molecules; 0.05 eV in the final-state part alone), 0.05 eV for C (1%; 10 molecules; 0.03 eV in the final-state part alone) and 0.15 eV for Al (6%; 6 molecules; 0.09 eV in the final-state part alone). In tests on a few insulators and semiconductors, a line moved by 0.03 eV on average and 0.16 at most with the holes twice as far apart, at the same coverage (21 holes, in PBEsol); by 0.03 eV on average and 0.10 at most with a thicker slab (9 holes, in PBEsol); by 0.01 eV on average and 0.08 at most with a finer k-mesh (15 holes, in PBEsol); by 0.03 eV on average and 0.13 at most with a cutoff of 600 eV and exact projectors (9 holes, in r²SCAN). Between our thin slabs of one compound, the distance of the substrate's own lines from each other varies by up to about 0.4 eV (0.7 in SrTiO₃). No shift of a surface species from a free molecule was checked against measurements, and such a one also has the error of the face's vacuum level. The lines are for this coverage, and include the field of the species in the other cells. In three PBEsol tests outside metals, a quarter of the coverage moved a line by 0.14 to 0.37 eV, or 14 to 27% of the species' change to the vacuum level. A line also depends on its structure: bonds 0.02 Å shorter moved one molecule's Hf 4f by 0.22 eV.", "substrate": {"about": "Its own lines are of a hole on one atom near the clean slab's middle, which is only 4 Å under its outermost atoms, moved by their initial-state shifts to the mean of that element's atoms there.", "binding_energy_eV": {"Al 2p3/2": {"r²SCAN": 77.52, "HSE06": 77.42, "PBEsol": 77.28}, "O 1s": {"r²SCAN": 534.24, "HSE06": 534.16, "PBEsol": 534.34}}, "standard_deviation_of_those_atoms'_levels_in_r²SCAN_eV": {"Al": 0.13, "O": 0.04}, "electronic_permittivity_in_the_slab's_middle_in_r²SCAN": 3.1, "change_of_the_vacuum_level_from_the_clean_face's_in_r²SCAN_eV": -0.44}, "lines": [{"line": "Ti 2p3/2", "atom": "Ti1", "which_is": "Ti in Ti(OEt)4, bonded to 4 O, and to O of the surface", "atoms_like_it_with_itself": 1, "bond_lengths_ang": {"O": [1.8, 1.84, 1.86, 1.87], "surface O": [2.25]}, "height_over_the_clean_face's_outermost_heavy_atom_ang": 2.4, "rerun": "So r²SCAN and HSE06 were run again from r²SCAN's own ground state, which stops sooner, with less of that transfer, and those are the values here. Where a transfer is real, the first value may be the better one. PBEsol's correction for the images takes the new dipole too. At first r²SCAN gave 461.88 eV.", "doubt": "Its energy was slow to settle, probably as electrons drifted into a level that the hole pulls down. So every functional's value may include some or all of that transfer, and a measured line may be split, or lie higher. ", "binding_energy_eV": {"r²SCAN": 462.14, "HSE06": 462.38, "PBEsol": 461.75}, "shifts": [{"from": "free Ti(OEt)4's Ti bonded to 4 O", "eV": {"r²SCAN": -0.31, "HSE06": -0.26, "PBEsol": -0.38}, "initial-state_part_in_r²SCAN_eV": 0.73, "final-state_part_in_r²SCAN_eV": -1.04}], "in_r²SCAN": {"bader_charge_without_and_with_the_hole_e": [2.27, 2.03], "species'_gain_of_bader_electrons_with_the_hole": 0.29, "correction_for_the_hole's_images_already_included_eV": 2.61}}, {"line": "O 1s", "atom": "O2", "which_is": "O in Ti(OEt)4, bonded to C and Ti", "atoms_like_it_with_itself": 4, "bond_lengths_ang": {"C": [1.42], "Ti": [1.84]}, "hydrogen_bonds": ["accepted from O, 1.84 Å from the H"], "height_over_the_clean_face's_outermost_heavy_atom_ang": 2.2, "binding_energy_eV": {"r²SCAN": 535.87, "HSE06": 535.86, "PBEsol": 535.99}, "shifts": [{"from": "the substrate's own line", "eV": {"r²SCAN": 1.63, "HSE06": 1.71, "PBEsol": 1.65}, "initial-state_part_in_r²SCAN_eV": 1.91, "final-state_part_in_r²SCAN_eV": -0.28}, {"from": "free Ti(OEt)4's O bonded to C and Ti", "eV": {"r²SCAN": -0.68, "HSE06": -0.7, "PBEsol": -0.68}, "initial-state_part_in_r²SCAN_eV": 0.19, "final-state_part_in_r²SCAN_eV": -0.87}], "in_r²SCAN": {"bader_charge_without_and_with_the_hole_e": [-1.17, -0.71], "species'_gain_of_bader_electrons_with_the_hole": 0.11, "range_of_the_like_atoms'_initial-state_shifts_from_this_one_eV": [-0.1, 0.25], "correction_for_the_hole's_images_already_included_eV": 2.6}}, {"line": "C 1s", "atom": "C3", "which_is": "C in Ti(OEt)4, bonded to 2 H, O and C", "atoms_like_it_with_itself": 3, "bond_lengths_ang": {"H": [1.1, 1.1], "O": [1.41], "C": [1.52]}, "height_over_the_clean_face's_outermost_heavy_atom_ang": 3.2, "binding_energy_eV": {"r²SCAN": 291.08, "HSE06": 291.11, "PBEsol": 291.04}, "shifts": [{"from": "free Ti(OEt)4's C bonded to 2 H, O and C", "eV": {"r²SCAN": -0.74, "HSE06": -0.77, "PBEsol": -0.77}, "initial-state_part_in_r²SCAN_eV": 0.04, "final-state_part_in_r²SCAN_eV": -0.78}], "in_r²SCAN": {"bader_charge_without_and_with_the_hole_e": [0.54, -0.54], "species'_gain_of_bader_electrons_with_the_hole": 0.09, "correction_for_the_hole's_images_already_included_eV": 2.66}}, {"line": "C 1s", "atom": "C4", "which_is": "C in Ti(OEt)4, bonded to 2 H, O and C", "atoms_like_it_with_itself": 1, "bond_lengths_ang": {"H": [1.1, 1.1], "O": [1.4], "C": [1.52]}, "height_over_the_clean_face's_outermost_heavy_atom_ang": 5.5, "binding_energy_eV": {"r²SCAN": 291.61, "HSE06": 291.65, "PBEsol": 291.6}, "shifts": [{"from": "free Ti(OEt)4's C bonded to 2 H, O and C", "eV": {"r²SCAN": -0.21, "HSE06": -0.23, "PBEsol": -0.2}, "initial-state_part_in_r²SCAN_eV": 0.49, "final-state_part_in_r²SCAN_eV": -0.7}], "in_r²SCAN": {"bader_charge_without_and_with_the_hole_e": [0.56, -0.53], "species'_gain_of_bader_electrons_with_the_hole": 0.12, "correction_for_the_hole's_images_already_included_eV": 2.89}}, {"line": "C 1s", "atom": "C5", "which_is": "C in Ti(OEt)4, bonded to 3 H and C", "atoms_like_it_with_itself": 4, "bond_lengths_ang": {"H": [1.09, 1.09, 1.09], "C": [1.52]}, "height_over_the_clean_face's_outermost_heavy_atom_ang": 3.4, "binding_energy_eV": {"r²SCAN": 289.62, "HSE06": 289.63, "PBEsol": 289.61}, "shifts": [{"from": "free Ti(OEt)4's C bonded to 3 H and C", "eV": {"r²SCAN": -0.76, "HSE06": -0.78, "PBEsol": -0.79}, "initial-state_part_in_r²SCAN_eV": 0.01, "final-state_part_in_r²SCAN_eV": -0.77}], "in_r²SCAN": {"bader_charge_without_and_with_the_hole_e": [-0.02, -1.1], "species'_gain_of_bader_electrons_with_the_hole": 0.08, "range_of_the_like_atoms'_initial-state_shifts_from_this_one_eV": [-0.03, 0.4], "correction_for_the_hole's_images_already_included_eV": 2.67}}, {"line": "O 1s", "atom": "O6", "which_is": "surface O bonded to H and 2 Al, and to Ti of the species", "atoms_like_it_with_itself": 1, "bond_lengths_ang": {"H": [0.98], "Al": [1.89, 2.18], "species Ti": [2.25]}, "hydrogen_bonds": ["donated to O, 1.92 Å from the H"], "height_over_the_clean_face's_outermost_heavy_atom_ang": 0.2, "binding_energy_eV": {"r²SCAN": 535.87, "HSE06": 535.84, "PBEsol": 535.82}, "shifts": [{"from": "the substrate's own line", "eV": {"r²SCAN": 1.63, "HSE06": 1.69, "PBEsol": 1.48}, "initial-state_part_in_r²SCAN_eV": 1.41, "final-state_part_in_r²SCAN_eV": 0.22}], "in_r²SCAN": {"bader_charge_without_and_with_the_hole_e": [-1.47, -0.91], "correction_for_the_hole's_images_already_included_eV": 2.41}}], "agreement_of_the_functionals": {"shifts_whose_sign_they_agree_on": 7, "shifts_whose_sign_they_disagree_on": 0, "their_mean_span": "0.07 eV, or 8% of the shifts' mean size"}, "clean_face's_top_atoms'_binding_energies_in_r²SCAN_eV": ["O bonded to H and 2 Al, 0.0 Å deep: 535.89", "O bonded to 4 Al, 2.2 Å deep: 534.48"], "structure": {"about": "In Å, with z along the outward normal. The atoms with lines are numbered, and the rest of the species and the slab's nearest atoms follow.", "cell_ang": [[12.576, 0.0, 0.0], [-6.288, 10.891, 0.0], [0.0, 0.0, 25.0]], "atoms": ["Ti1 0.00 0.00 0.00", "O2 1.30 1.28 -0.21", "C3 1.20 -2.62 0.81", "C4 0.53 0.14 3.11", "C5 0.83 3.34 0.98", "O6 -0.03 0.01 -2.25", "C 1.86 2.28 0.63", "H 0.41 3.78 0.07", "H 0.01 2.90 1.56", "H 1.28 4.14 1.57", "H 2.70 2.73 0.08", "H 2.26 1.81 1.54", "C 2.67 -2.27 0.93", "O 0.54 -1.78 -0.11", "H 3.16 -2.93 1.65", "H 2.79 -1.24 1.26", "H 3.18 -2.38 -0.03", "H 1.08 -3.65 0.46", "H 0.70 -2.54 1.79", "C -3.23 2.29 0.72", "C -2.77 0.86 0.86", "O -1.78 0.54 -0.11", "H -3.69 2.44 -0.26", "H -2.39 2.98 0.82", "H -3.97 2.53 1.49", "H -2.35 0.68 1.86", "H -3.62 0.17 0.73", "C -0.41 -0.56 4.08", "O 0.05 0.04 1.80", "H -1.40 -0.09 4.06", "H -0.02 -0.49 5.10", "H -0.52 -1.61 3.82", "H 0.63 1.20 3.38", "H 1.53 -0.31 3.17", "H 0.78 0.53 -2.43", "H -2.49 -0.09 -1.60", "H 1.19 2.26 -1.75", "Al 0.28 -1.50 -3.35", "H -1.64 1.81 -1.57", "H 1.86 -1.80 -1.60", "H -0.48 -2.75 -1.58", "Al -1.54 0.61 -3.70", "H -3.86 2.25 -2.46", "H 2.93 0.33 -1.59", "O -4.61 1.62 -2.44", "H -3.41 4.59 -1.59", "H 2.11 4.88 -1.61", "O 3.48 3.17 -2.43", "O -2.66 -0.37 -2.51", "O -1.74 2.05 -2.49", "H -5.83 3.34 -1.62", "O 1.83 -1.96 -2.55", "O -1.08 -0.98 -4.57", "O -0.85 -2.59 -2.46", "O 0.93 2.83 -2.48", "O 1.39 -0.51 -4.58", "H -2.20 6.43 -1.64", "O 2.71 0.54 -2.50"]}, "run_times": ["the ground state of a slab in VASP, in PBEsol and then r²SCAN and then HSE06, with its answer to a field (187 atoms): 1,636 s on 16 vCPUs (AMD EPYC).", "a core hole of a slab in VASP, in PBEsol and then r²SCAN and then HSE06, 6 runs (187 atoms): 1,192 to 2,662 s each on 16 vCPUs (AMD EPYC, Intel Xeon).", "a core hole of a slab in VASP, in r²SCAN and then HSE06 (187 atoms): 1,928 s on 16 vCPUs (AMD EPYC)."]}